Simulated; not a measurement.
{"title": "Dissociative adsorption, on bare MgO(100): Si₂Cl₆ dissociates at its bond to SiCl₃", "sort": "dissociative adsorption", "process": "Steps of this sort occur in chemical vapour and atomic layer deposition. These molecules and this surface are one of many combinations that were calculated for comparison, and need not be a working process.", "equation": "Si₂Cl₆ → SiCl₃* + SiCl₃*", "notation": "A star marks what is bound to the surface. SiCl₃ is trichlorosilyl.", "surface": "bare MgO(100)", "molecules": ["Si₂Cl₆, hexachlorodisilane (HCDS)"], "series": [{"series": "on several surfaces: Si₂Cl₆ dissociates at its bond to SiCl₃", "what_changes": "the surface", "here": "bare MgO(100)"}], "method": {"slab": "The slab was cut from the bulk crystal, with 3 planes, of which the lowest is held. Its back is bare and relaxed. The cell has r²SCAN+rVV10's own lattice constants. For this record DFT relaxed all but the 32 held atoms of the slab's 96 (Mg₄₈O₄₈), in a periodic cell of 11.87 by 11.87 Å at 90° (1.41 nm²) that is 22.5 Å high.", "dft": "Plane-wave PAW DFT in our DFT code, with a cutoff of 540 eV (around which the plane waves fade out), the Γ point alone, Gaussian smearing of 0.01 eV and a dipole correction. Each gas is one molecule in a box, at the same cutoff. Structures were converged on r²SCAN+rVV10's own forces, to 0.03 eV/Å unless a doubt says otherwise, by our optimiser, in which a learned potential only chooses the next point. Each energy is then a single point with a search for lower electronic states, magnetic ones included. The values in HSE06-D3(BJ), rev-vdW-DF2, RPBE and ωB97M-V are such single points on r²SCAN+rVV10's structures, and not those methods' own minima or saddles. RPBE has no dispersion term, so can put a state that dispersion binds, as it does a large adsorbed molecule, far too high.", "search": "Paths were searched with the potential PET-MAD (PET-MAD-S 1.6, learned from r²SCAN without spin), with D3(BJ) added. From 1 choice of reacting atoms it relaxed 193 poses with the bonds half made, tried to climb from 6 of them to saddles, and drove the bonds from 20 other starts, and found 26 paths, repeats included. A second learned potential made 117 further searches for saddles and relaxed 200 poses of the adsorbed gas. One of the lowest paths was then tried in DFT. Each saddle has a negative curvature in DFT, and was followed down on both sides. A lower path, or another reaction altogether, may exist. Any barrier between the gas and the path's start wasn't searched for in DFT.", "zero_point_terms": "They are harmonic, from the vibrations of 18 atoms at and around the reacting bonds, with all the others held. Each is for r²SCAN+rVV10's own states, and needn't suit a method whose value is between others.", "warnings": "The optimiser's points go through the program's interface for dynamics, which can warn of a trajectory's energy whenever the search jumps to an unrelated structure. A real change of electronic state at a given structure shows against its single point, and is then listed as a doubt."}, "known_errors": ["This sort of step missed our check against measurements. Against 2 measured activation energies of water's and methanol's sticking on Si(001), with zero-point terms added, r²SCAN+rVV10 was off by 0.45 eV on average (123% of their mean size), and too low in each. On the same structures the error was 0.27 eV (74%) in HSE06-D3(BJ), 0.33 eV (92%) in rev-vdW-DF2, 0.15 eV (40%) in RPBE. An apparent activation energy of sticking is only a rough measure of the saddle's energy from the gas. No precursor was checked.", "In 97 random steps of this kind, searched with one potential, a second search with twice the tries found a path more than 0.1 eV lower, or one with no barrier, in 16, where barriers averaged 0.9 eV. Three slower ones hadn't ended, and neither search can find a mechanism that wasn't among its routes.", "On our structures, mostly of non-metals, VASP's single points repeated 133 of r²SCAN+rVV10's barriers to 0.008 eV on average (1% of their mean size), and 159 reaction energies to 0.012 eV (1%). A finer k-mesh moved such values by under 0.01 eV on average (under 1%), and by 0.17 eV at most.", "Energies are electronic ones, extrapolated to no smearing, with no zero-point, thermal or entropy terms and no spin–orbit coupling. They hold for this slab and coverage, and the slab's size wasn't varied for this case."], "reacting_bonds": {"site_and_mechanism": "with the molecule's Si brought to an O atom bonded to five Mg, and its Si to a Mg atom bonded to five O, across the bond between those", "bonds_to_form": ["Si97–O90", "Si99–Mg74"], "bonds_to_break": ["Si97–Si99"], "bonds_free_to_break_or_stay": ["O90–Mg74"]}, "outcome": "Two saddles were found on the path.", "values": [{"quantity": "barrier", "definition": "The energy of saddle 1 less that of the path's start. It's the path's largest rise from a minimum to a later saddle.", "eV": {"r²SCAN+rVV10": 0.69, "HSE06-D3(BJ)": 0.64, "rev-vdW-DF2": 0.68, "RPBE": 1.11, "ωB97M-V": 0.72}, "agreement": "The slab's 4 methods with dispersion span 0.08 eV, or 12% of r²SCAN+rVV10's value.", "zero_point_term_to_add_eV": {"r²SCAN+rVV10": -0.02}}, {"quantity": "saddle's energy from the gas", "definition": "The energy of saddle 1 less that of the reactants apart. It's negative where the saddle lies below the gas's level.", "eV": {"r²SCAN+rVV10": 0.19, "HSE06-D3(BJ)": -0.26, "rev-vdW-DF2": 0.29, "RPBE": 1.57, "ωB97M-V": 0.15}, "agreement": "The slab's 4 methods with dispersion disagree on the sign, and span 0.55 eV, or 289% of r²SCAN+rVV10's value. RPBE, without dispersion, has the same sign as r²SCAN+rVV10.", "zero_point_term_to_add_eV": {"r²SCAN+rVV10": 0.0}}, {"quantity": "reverse barrier, out of an earlier well", "definition": "The energy of saddle 1 less that of intermediate 1. It's the largest such rise on the way back from the path's end. Intermediate 1 comes before the step's own change is complete, and from the path's end back to it the largest rise is only 0.05 eV in r²SCAN+rVV10.", "eV": {"r²SCAN+rVV10": 1.98, "HSE06-D3(BJ)": 2.11, "rev-vdW-DF2": 1.78, "RPBE": 1.57, "ωB97M-V": 2.04}, "agreement": "The slab's 4 methods with dispersion span 0.33 eV, or 17% of r²SCAN+rVV10's value.", "zero_point_term_to_add_eV": {"r²SCAN+rVV10": -0.03}}, {"quantity": "largest rise", "definition": "Each method's own largest rise from one state to a later one, between the reactants and the products, among the states that it calculated. In r²SCAN+rVV10 it's from the path's start to saddle 1.", "eV": {"r²SCAN+rVV10": 0.69, "HSE06-D3(BJ)": 0.64, "rev-vdW-DF2": 0.68, "RPBE": 1.57, "ωB97M-V": 0.72}, "agreement": "The slab's 4 methods with dispersion span 0.08 eV, or 12% of r²SCAN+rVV10's value.", "zero_point_term_to_add_eV": {"r²SCAN+rVV10": -0.02}}, {"quantity": "adsorption energy", "definition": "The energy of intermediate 1 less that of the reactants apart. It's negative where the gas binds. In that state O90–Si97 formed already, though none of the step's bonds has parted. The value includes a change of the surface's own, in which Mg42–O90 parted. But that state lies past the path's highest saddle, so it isn't the one in which the gas first binds. Only places near the reacting sites were searched.", "eV": {"r²SCAN+rVV10": -1.79, "HSE06-D3(BJ)": -2.37, "rev-vdW-DF2": -1.49, "RPBE": 0.0, "ωB97M-V": -1.89}, "agreement": "The slab's 4 methods with dispersion agree on the sign, and span 0.88 eV, or 49% of r²SCAN+rVV10's value.", "zero_point_term_to_add_eV": {"r²SCAN+rVV10": 0.02}}, {"quantity": "reaction energy", "definition": "The energy of the path's end less that of the reactants apart. It's negative where the step releases energy. The product is the minimum in which this path ends, and may not be the lowest.", "eV": {"r²SCAN+rVV10": -1.44, "HSE06-D3(BJ)": -2.08, "rev-vdW-DF2": -1.19, "RPBE": 0.32, "ωB97M-V": -1.72}, "agreement": "The slab's 4 methods with dispersion agree on the sign, and span 0.89 eV, or 62% of r²SCAN+rVV10's value. RPBE, without dispersion, has the opposite sign to r²SCAN+rVV10.", "zero_point_term_to_add_eV": {"r²SCAN+rVV10": 0.02}}], "rate_constants": {"about": "log₁₀ of rates in s⁻¹ over one saddle at one site, by harmonic transition-state theory. Each takes its method's energies, and r²SCAN+rVV10's quantum vibrations of the atoms that the zero-point terms cover, with those under 50 cm⁻¹ raised to that. The spread is that of the methods with dispersion. It isn't the whole error, since tunnelling, other paths, anharmonic motion and the other atoms' entropy are left out. None is given where a barrier is too low for the theory, or from a molecule that the method binds by under 3kT. They haven't been checked against measurements, and aren't rates of growth or etching.", "tables": [{"of": "From the gas over saddle 1. It's for a free site and an ideal gas at 1 Torr, and holds while adsorbed molecules mostly desorb again. None is given where they would mostly fill the site.", "rates": [{"celsius": 300, "log10_per_second": {"r²SCAN+rVV10": null, "HSE06-D3(BJ)": null, "rev-vdW-DF2": -3.2, "RPBE": -14.4, "ωB97M-V": null}}, {"celsius": 400, "log10_per_second": {"r²SCAN+rVV10": -1.8, "HSE06-D3(BJ)": null, "rev-vdW-DF2": -2.7, "RPBE": -12.2, "ωB97M-V": null}}]}, {"of": "From the path's start over saddle 1. The molecule can desorb instead, so this doesn't rank gases by how readily they react.", "rates": [{"celsius": 100, "log10_per_second": {"r²SCAN+rVV10": 2.9, "HSE06-D3(BJ)": 3.6, "rev-vdW-DF2": 3.1, "RPBE": null, "ωB97M-V": 2.5}, "spread_in_decades": 1.1}, {"celsius": 200, "log10_per_second": {"r²SCAN+rVV10": 4.8, "HSE06-D3(BJ)": 5.4, "rev-vdW-DF2": 5.0, "RPBE": null, "ωB97M-V": 4.6}, "spread_in_decades": 0.8}, {"celsius": 300, "log10_per_second": {"r²SCAN+rVV10": 6.1, "HSE06-D3(BJ)": 6.6, "rev-vdW-DF2": 6.2, "RPBE": null, "ωB97M-V": 5.9}, "spread_in_decades": 0.7}, {"celsius": 400, "log10_per_second": {"r²SCAN+rVV10": 7.0, "HSE06-D3(BJ)": 7.4, "rev-vdW-DF2": 7.1, "RPBE": null, "ωB97M-V": 6.8}, "spread_in_decades": 0.6}]}, {"of": "Backwards from intermediate 1 over saddle 1.", "rates": [{"celsius": 100, "log10_per_second": {"r²SCAN+rVV10": -13.4, "HSE06-D3(BJ)": -15.2, "rev-vdW-DF2": -10.7, "RPBE": -7.9, "ωB97M-V": -14.2}, "spread_in_decades": 4.5}, {"celsius": 200, "log10_per_second": {"r²SCAN+rVV10": -7.8, "HSE06-D3(BJ)": -9.2, "rev-vdW-DF2": -5.7, "RPBE": -3.5, "ωB97M-V": -8.4}, "spread_in_decades": 3.5}, {"celsius": 300, "log10_per_second": {"r²SCAN+rVV10": -4.1, "HSE06-D3(BJ)": -5.3, "rev-vdW-DF2": -2.4, "RPBE": -0.6, "ωB97M-V": -4.6}, "spread_in_decades": 2.9}, {"celsius": 400, "log10_per_second": {"r²SCAN+rVV10": -1.5, "HSE06-D3(BJ)": -2.6, "rev-vdW-DF2": -0.1, "RPBE": 1.5, "ωB97M-V": -2.0}, "spread_in_decades": 2.5}]}]}, "notes": ["A separate search over sites and conformers found no product of this equation alone that lies more than 0.05 eV below this path's."], "states": {"about": "All of these are r²SCAN+rVV10's, unless a key names another method. An atom's number is its place in the cell, and a bonded neighbour is any atom within about 1.3 times the sum of the covalent radii, which at a saddle can be a mere contact. Energies count from the surface before the step, with any arriving gas far away. An imaginary wavenumber is from DFT's curvature along a direction that the optimiser's model gave, so its size is a lower limit. A slab's gap and edges are those of the whole thin slab at its k-points, surface states and underside included, so they aren't the material's own. Where a molecule has no bound empty level, its LUMO is a state of its box. The dipole is the whole cell's, and is positive where its positive end is on top.", "in_order": [{"state": "the surface before the step", "is": "a minimum", "lengths_Å": {"O90–Mg74": 2.1}, "bonded_neighbours_Å": {"Mg74": "O58 2.08, O90 2.10, O89 2.10, O85 2.10, O86 2.10", "O90": "Mg74 2.10, Mg79 2.10, Mg78 2.10, Mg75 2.10, Mg42 2.12"}, "bader_charges_e": {"Mg74": 1.74, "O90": -1.74}, "gap_eV": {"r²SCAN+rVV10": 4.09, "HSE06-D3(BJ)": 4.89}, "band_edges_from_the_vacuum_eV": {"r²SCAN+rVV10": {"highest_filled": -5.45, "lowest_empty": -1.36}, "HSE06-D3(BJ)": {"highest_filled": -6.1, "lowest_empty": -1.22}}, "dipole_e_Å": 0.0}, {"state": "the arriving gas", "is": "a molecule of Si₂Cl₆", "lengths_Å": {"Si97–Si99": 2.33}, "bonded_neighbours_Å": {"Si97": "Cl104 2.03, Cl102 2.03, Cl103 2.03, Si99 2.33", "Si99": "Cl101 2.03, Cl100 2.03, Cl98 2.03, Si97 2.33"}, "bader_charges_e": {"Si97": 2.27, "Si99": 2.27}, "homo_lumo_gap_eV": {"r²SCAN+rVV10": 6.07, "HSE06-D3(BJ)": 6.81}}, {"state": "the path's start", "is": "a minimum", "energy_eV": -0.51, "lengths_Å": {"Si97–O90": 4.11, "Si99–Mg74": 4.27, "Si97–Si99": 2.36, "O90–Mg74": 2.1}, "bonded_neighbours_Å": {"Mg74": "O58 2.06, O85 2.09, O86 2.10, O89 2.10, O90 2.10", "O90": "Mg75 2.09, Mg78 2.09, Mg74 2.10, Mg79 2.10, Mg42 2.11", "Si97": "Cl104 2.03, Cl103 2.04, Cl102 2.04, Si99 2.36", "Si99": "Cl100 2.03, Cl98 2.04, Cl101 2.04, Si97 2.36"}, "bader_charges_e": {"Mg74": 1.74, "O90": -1.73, "Si97": 2.26, "Si99": 2.27, "sum over the atoms from the gas": -0.06}, "gap_eV": {"r²SCAN+rVV10": 3.09, "HSE06-D3(BJ)": 4.05}, "dipole_e_Å": 0.1}, {"state": "saddle 1", "is": "a saddle", "energy_eV": 0.19, "lengths_Å": {"Si97–O90": 2.65, "Si99–Mg74": 3.66, "Si97–Si99": 2.4, "O90–Mg74": 2.12}, "angles_deg": {"Si99–Si97–O90": 109, "Mg74–O90–Si97": 96, "Si97–Si99–Mg74": 68, "O90–Mg74–Si99": 86}, "imaginary_wavenumber_per_cm": 193, "bonded_neighbours_Å": {"Mg74": "O58 2.06, O85 2.06, O86 2.10, O89 2.10, O90 2.12", "O90": "Mg74 2.12, Mg78 2.15, Mg75 2.15, Mg79 2.20, Mg42 2.52", "Si97": "Cl104 2.09, Cl103 2.09, Cl102 2.09, Si99 2.40", "Si99": "Cl100 2.03, Cl98 2.05, Cl101 2.05, Si97 2.40"}, "bader_charges_e": {"Mg74": 1.74, "O90": -1.63, "Si97": 2.21, "Si99": 2.2, "sum over the atoms from the gas": -0.21}, "gap_eV": {"r²SCAN+rVV10": 2.68, "HSE06-D3(BJ)": 3.64}, "dipole_e_Å": -0.39, "other_bonds_since_the_reactants": "Mg75–Cl102 and Mg78–Cl103 formed"}, {"state": "intermediate 1", "is": "a minimum", "energy_eV": -1.79, "lengths_Å": {"Si97–O90": 1.65, "Si99–Mg74": 3.46, "Si97–Si99": 2.4, "O90–Mg74": 2.23}, "bonded_neighbours_Å": {"Mg74": "O85 2.00, O58 2.05, O86 2.08, O89 2.08, O90 2.23", "O90": "Si97 1.65, Mg74 2.23, Mg75 2.30, Mg78 2.30, Mg79 2.38", "Si97": "O90 1.65, Cl104 2.13, Cl103 2.27, Cl102 2.27, Si99 2.40", "Si99": "Cl100 2.04, Cl101 2.07, Cl98 2.07, Si97 2.40"}, "bader_charges_e": {"Mg74": 1.74, "O90": -1.73, "Si97": 2.48, "Si99": 2.05, "sum over the atoms from the gas": -0.15}, "gap_eV": {"r²SCAN+rVV10": 3.68, "HSE06-D3(BJ)": 4.66}, "dipole_e_Å": -0.85, "other_bonds_since_the_reactants": "Mg75–Cl102, Mg78–Cl103 and Mg79–Cl104 formed, and Mg42–O90 parted"}, {"state": "saddle 2", "is": "a saddle", "energy_eV": -1.4, "lengths_Å": {"Si97–O90": 1.63, "Si99–Mg74": 2.87, "Si97–Si99": 3.11, "O90–Mg74": 2.28}, "angles_deg": {"Si99–Si97–O90": 98, "Mg74–O90–Si97": 107, "Si97–Si99–Mg74": 64, "O90–Mg74–Si99": 91}, "imaginary_wavenumber_per_cm": 76, "bonded_neighbours_Å": {"Mg74": "O85 2.00, O89 2.10, O86 2.10, O58 2.12, O90 2.28, Si99 2.87", "O90": "Si97 1.63, Mg74 2.28, Mg78 2.31, Mg75 2.32, Mg79 2.32", "Si97": "O90 1.63, Cl102 2.06, Cl103 2.06, Cl104 2.12", "Si99": "Cl100 2.10, Cl101 2.17, Cl98 2.17, Mg74 2.87"}, "bader_charges_e": {"Mg74": 1.73, "O90": -1.74, "Si97": 3.0, "Si99": 1.6, "sum over the atoms from the gas": -0.16}, "gap_eV": {"r²SCAN+rVV10": 3.4, "HSE06-D3(BJ)": 4.07}, "dipole_e_Å": -0.98, "other_bonds_since_the_reactants": "Mg70–Cl101, Mg73–Cl98 and Mg79–Cl104 formed, and Mg42–O90 parted"}, {"state": "the path's end", "is": "a minimum", "energy_eV": -1.44, "lengths_Å": {"Si97–O90": 1.62, "Si99–Mg74": 2.82, "Si97–Si99": 3.56, "O90–Mg74": 2.42}, "bonded_neighbours_Å": {"Mg74": "O85 2.00, O89 2.10, O86 2.10, O58 2.18, O90 2.42, Si99 2.82", "O90": "Si97 1.62, Mg79 2.26, Mg78 2.33, Mg75 2.33, Mg74 2.42", "Si97": "O90 1.62, Cl102 2.03, Cl103 2.03, Cl104 2.07", "Si99": "Cl100 2.11, Cl101 2.19, Cl98 2.19, Mg74 2.82"}, "bader_charges_e": {"Mg74": 1.73, "O90": -1.73, "Si97": 3.09, "Si99": 1.52, "sum over the atoms from the gas": -0.16}, "gap_eV": {"r²SCAN+rVV10": 3.31, "HSE06-D3(BJ)": 3.83}, "dipole_e_Å": -1.02, "other_bonds_since_the_reactants": "Mg70–Cl101, Mg73–Cl98 and Mg79–Cl104 formed, and Mg42–O90 parted"}]}, "structures": {"about": "Positions in Å of the reacting groups and the atoms that hold them, with the vacuum along +z. The slab is periodic in its plane, so two bonded atoms may be printed a cell apart. The minima and saddles are r²SCAN+rVV10's.", "the path's start": "Mg42 7.40 4.44 8.12; O58 5.91 2.96 8.11; Mg70 2.95 2.96 10.20; Mg73 5.91 0.00 10.20; Mg74 5.91 2.96 10.17; Mg75 5.92 5.92 10.21; Mg78 8.88 2.96 10.21; Mg79 8.88 5.93 10.20; O85 4.43 1.48 10.23; O86 4.43 4.44 10.23; O89 7.40 1.48 10.23; O90 7.39 4.44 10.23; Si97 6.87 3.93 14.27; Cl98 5.87 0.55 13.42; Si99 5.20 2.25 14.32; Cl100 4.77 1.82 16.26; Cl101 3.50 2.92 13.42; Cl102 6.18 5.61 13.35; Cl103 8.56 3.24 13.36; Cl104 7.36 4.41 16.19", "saddle 1": "Mg42 7.40 4.44 8.07; O58 5.93 2.98 8.13; Mg70 2.95 2.96 10.21; Mg73 5.91 -0.01 10.21; Mg74 5.89 2.93 10.18; Mg75 5.89 5.94 10.26; Mg78 8.90 2.93 10.26; Mg79 8.90 5.95 10.23; O85 4.43 1.48 10.21; O86 4.43 4.44 10.21; O89 7.39 1.47 10.21; O90 7.36 4.41 10.59; Si97 7.20 4.24 13.23; Cl98 6.04 0.71 13.20; Si99 5.56 2.60 13.82; Cl100 5.48 2.52 15.84; Cl101 3.66 3.08 13.20; Cl102 6.15 6.01 12.84; Cl103 8.97 3.19 12.84; Cl104 7.84 4.89 15.11", "saddle 2": "Mg42 7.40 4.44 8.01; O58 5.95 2.99 8.16; Mg70 2.93 2.95 10.30; Mg73 5.90 -0.02 10.30; Mg74 5.83 2.87 10.27; Mg75 5.81 6.02 10.24; Mg78 8.98 2.85 10.24; Mg79 8.99 6.03 10.26; O85 4.41 1.46 10.18; O86 4.46 4.46 10.21; O89 7.42 1.50 10.21; O90 7.40 4.44 10.82; Si97 7.46 4.50 12.44; Cl98 5.55 0.19 12.95; Si99 5.30 2.34 13.04; Cl100 5.55 2.59 15.10; Cl101 3.15 2.60 12.94; Cl102 5.86 5.54 13.22; Cl103 8.49 2.90 13.22; Cl104 8.92 5.97 12.88", "the path's end": "Mg42 7.39 4.44 8.00; O58 5.95 3.00 8.17; Mg70 2.92 2.93 10.31; Mg73 5.89 -0.03 10.31; Mg74 5.81 2.85 10.34; Mg75 5.81 6.02 10.25; Mg78 8.98 2.86 10.25; Mg79 9.00 6.04 10.22; O85 4.40 1.44 10.17; O86 4.47 4.46 10.23; O89 7.42 1.51 10.23; O90 7.47 4.52 10.89; Si97 7.64 4.68 12.49; Cl98 5.39 0.02 12.93; Si99 5.15 2.19 13.00; Cl100 5.40 2.45 15.08; Cl101 2.97 2.44 12.93; Cl102 5.96 5.49 13.31; Cl103 8.44 3.01 13.31; Cl104 9.07 6.12 12.90"}, "run_times": ["search for the step's paths with the learned potential PET-MAD and D3(BJ) (104 atoms): 1,936 s on 16 vCPUs (AMD EPYC).", "first guesses at the step's saddles with the learned potential PET-MAD and D3(BJ) (104 atoms): 364 s on 16 vCPUs (AMD EPYC).", "searches for saddles and their ends with a learned potential, and not DFT, 3 runs (104 atoms): 7 to 113 s each on one shared H100.", "turning groups about their bonds, with no energies: 3 s on 4 vCPUs (Intel Xeon).", "relaxations with a learned potential, and not DFT, 2 runs (104 atoms): 13 to 65 s each on one shared H100.", "checks of the proposed structures with the learned potential PET-MAD and D3(BJ), 2 runs (104 atoms): 28 to 302 s each on 8 vCPUs (AMD EPYC, Intel Xeon).", "r²SCAN+rVV10 relaxation in our DFT code, with the learned potential PET-MAD choosing the steps, 5 runs (96 to 104 atoms): 39 to 50 s each on 16 vCPUs (AMD EPYC, Intel Xeon).", "r²SCAN+rVV10 single point in our DFT code, with a search for lower electronic states, 10 runs (96 to 104 atoms): 51 to 97 s each on 16 vCPUs (AMD EPYC, Intel Xeon).", "r²SCAN+rVV10 relaxation of a molecule in our DFT code, with the learned potential PET-MAD choosing the steps (8 atoms): 18 s on 8 vCPUs (AMD EPYC).", "r²SCAN+rVV10 single point of a molecule in our DFT code, with a search for lower electronic states (8 atoms): 25 s on 8 vCPUs (AMD EPYC).", "r²SCAN+rVV10 search for saddles and their ends in our DFT code, with the learned potential PET-MAD choosing the steps (104 atoms): 379 s on 16 vCPUs (AMD EPYC).", "search for the lowest product with the learned potential PET-MAD and D3(BJ) (104 atoms): 429 s on 16 vCPUs (AMD EPYC).", "rev-vdW-DF2 single point of a molecule in our DFT code, with a search for lower electronic states (8 atoms): 36 s on 8 vCPUs (Intel Xeon).", "RPBE single point of a molecule in our DFT code, with a search for lower electronic states (8 atoms): 17 s on 8 vCPUs (Intel Xeon).", "HSE06-D3(BJ) single point of a molecule in our DFT code, with a search for lower electronic states (8 atoms): 10 s on one H200.", "ωB97M-V single point of a molecule in our DFT code, with a search for lower electronic states (8 atoms): 16 s on one H200.", "rev-vdW-DF2 single point in our DFT code, with a search for lower electronic states (96 atoms): 43 s on 16 vCPUs (Intel Xeon).", "RPBE single point in our DFT code, with a search for lower electronic states (96 atoms): 31 s on 16 vCPUs (AMD EPYC).", "HSE06-D3(BJ) single point in our DFT code, with a search for lower electronic states (96 atoms): 11 s on one H200.", "ωB97M-V single point in our DFT code, with a search for lower electronic states (96 atoms): 16 s on one H200.", "rev-vdW-DF2 single points on 5 structures in our DFT code, with a search for lower electronic states (104 atoms): 888 s on 16 vCPUs (Intel Xeon).", "RPBE single points on 5 structures in our DFT code, with a search for lower electronic states (104 atoms): 110 s on 16 vCPUs (AMD EPYC).", "HSE06-D3(BJ) single points on 5 structures in our DFT code, with a search for lower electronic states (104 atoms): 82 s on one H100.", "ωB97M-V single points on 5 structures in our DFT code, with a search for lower electronic states (104 atoms): 107 s on one H100.", "r²SCAN+rVV10 force constants by finite differences in our DFT code, 6 runs (96 to 104 atoms): 374 to 2,008 s each on 16 vCPUs (AMD EPYC, Intel Xeon).", "r²SCAN+rVV10 force constants by finite differences in our DFT code (8 atoms): 246 s on 8 vCPUs (Intel Xeon)."]}